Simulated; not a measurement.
{"formula": "MgCd4O5", "space_group": "I4/m", "property": "electric field gradients and quadrupole couplings", "method": {"name": "r²SCAN", "program": "dft", "known_error": "In our tests on 74 crystals, 83 quadrupole couplings of various elements lay typically 10% from the measured ones, and within 25% four times in five, though small ones can be far off."}, "notes": ["The gradients are for atoms at rest. Vzz is the tensor's principal value of largest size. A coupling is the size of eQVzz/h, for the isotope's tabulated quadrupole moment Q (Stone, IAEA, INDC(NDS)-0833, 2021). A site's number counts its element's sites in the structure's order.", "The remaining notes are on the crystal's structure and ground state.", "The gap of an oxide of Zn, Cd, In or tetravalent Sn in r²SCAN is often half the real one."], "structure": {"cell": {"a": 7.316, "c": 4.623}, "sites": [["Mg", "2a", 0, 0, 0], ["Cd", "8h", 0.2016, 0.4023, 0], ["O", "2b", 0, 0, 0.5], ["O", "8h", 0.0878, 0.7193, 0]], "relaxed_in": "r²SCAN", "starting_structure": "a calculated one from the Alexandria database"}, "values": {"sites": {"Mg": {"Vzz_1e21_V_per_m2": 1.4, "asymmetry": 0.0, "Vzz_axis": "along c (towards a neighbouring O)", "isotope": "25Mg", "quadrupole_coupling_size_MHz": 6.72, "highest_NQR_line_MHz": 2.02}, "Cd": {"Vzz_1e21_V_per_m2": 5.82, "asymmetry": 0.37}, "O1": {"Vzz_1e21_V_per_m2": -3.43, "asymmetry": 0.0, "isotope": "17O", "quadrupole_coupling_size_MHz": 2.12, "highest_NQR_line_MHz": 0.637}, "O2": {"Vzz_1e21_V_per_m2": -1.98, "asymmetry": 0.37, "isotope": "17O", "quadrupole_coupling_size_MHz": 1.23, "highest_NQR_line_MHz": 0.358}}}, "ground_state": {"method": "r²SCAN", "program": "dft", "energy_above_hull_meV_per_atom": 45, "magnetic_order": "none"}, "run_times": {"this_property": ["r²SCAN single point with electric field gradients (10 atoms, 320 k-points): 7 s on 4 vCPUs (AMD EPYC)."]}}